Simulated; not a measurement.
{"formula": "LiCa2C3H", "space_group": "P4/mbm", "property": "Bader charges", "method": {"name": "r²SCAN, with Bader's analysis of the density", "program": "our DFT code", "known_error": "In our tests on over 100 crystals, our DFT code's and VASP's mean charges of an element differed by 0.01 e in the median, and by about 0.3 e at most, in perchlorates, where our DFT code's match a calculation with all the electrons."}, "notes": ["Sites are numbered by element in the order of the structure's list, and are given only where an element's atoms differ by 0.05 e or more.", "A Bader charge is not an oxidation state: in a salt it's usually smaller, and in an alloy it also counts how the atoms share the space.", "Our own script averages the atoms' charges, and gives any maximum of the density on a bond between two like atoms of a non-metal or metalloid to those atoms.", "The remaining notes are on the crystal's structure and ground state.", "The gap in r²SCAN is typically 20 to 30% too narrow, by our tests."], "structure": {"cell": {"a": 6.792, "c": 3.75}, "sites": [["Li", "2a", 0, 0, 0], ["Ca", "4h", 0.1815, 0.6815, 0.5], ["C", "2d", 0, 0.5, 0], ["C", "4g", 0.3624, 0.8624, 0], ["H", "2b", 0, 0, 0.5]], "relaxed_in": "r²SCAN", "starting_structure": "a measured one from the Crystallography Open Database"}, "values": {"mean_charges_e": {"Li": 0.87, "Ca": 1.44, "C": -0.98, "H": -0.81}, "charges_of_unlike_sites_e": {"C1": -1.23, "C2": -0.86}, "mean_basin_volumes_Å3": {"Li": 3.5, "Ca": 12.6, "C": 15.5, "H": 11.3}}, "ground_state": {"method": "r²SCAN", "program": "our DFT code", "energy_above_hull_meV_per_atom": 0, "magnetic_order": "none"}, "run_times": {"this_property": ["Our DFT code, r²SCAN single point with Bader charges (14 atoms, 216 k-points): 9 s on 4 vCPUs (AMD EPYC)."]}}